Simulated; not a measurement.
{"formula": "FeTe", "space_group": "Cmme", "property": "relaxed structure and ground state", "method": {"name": "r²SCAN+rVV10", "program": "dft", "spin_orbit_shift_from": {"band gap": "r²SCAN+rVV10+SOC", "formation energy": "r²SCAN+rVV10+SOC"}, "in_general": "The crystal is relaxed with density functional theory in a plane-wave PAW code, using r²SCAN+rVV10, with spin. That is r²SCAN, a meta-GGA functional, with the nonlocal rVV10 term for dispersion forces. DFT starts from a learned potential's guess (PET-MAD or PET-OMat) where that lies near the starting structure, and from the starting structure too where the guess goes far. A few collinear magnetic orders are tried wherever a moment survives, and the relaxation keeps the starting symmetry unless such an order lowers it. All this is at 0 K, for perfectly ordered crystals, without zero-point energy, spin–orbit coupling or a Hubbard U.", "caveats": ["Real crystals have extra Fe between the layers, as in Fe₁.₀₅Te. It is left out here."]}, "structure": {"cell": {"a": 5.499, "b": 5.883, "c": 6.217}, "sites": [["Fe", "4a", 0.25, 0, 0], ["Te", "4g", 0, 0.25, 0.2675]], "relaxed_in": "r²SCAN+rVV10", "starting_structure": "a calculated one from the Materials Project", "before_relaxation": {"space_group": "P4/nmm", "origin_choice": 2, "cell": {"a": 3.656, "c": 6.515}, "sites": [["Fe", "2a", 0.75, 0.25, 0], ["Te", "2c", 0.25, 0.25, 0.2797]]}}, "values": {"volume_Å3_per_atom": 25.14, "density_g_per_cm3": 6.06, "formation_energy_eV_per_atom": -0.103, "cohesive_energy_eV_per_atom": 3.82, "band_gap_eV": 0.46, "least_direct_gap_eV": 0.48, "formation_energy_with_spin_orbit_eV_per_atom": -0.095, "band_gap_with_spin_orbit_eV": 0.47, "magnetic_order": "antiferromagnetic", "net_spin_moment_μB_per_formula_unit": 0.0, "largest_atomic_spin_moment_μB": 3.06}, "notes_on_the_results": {"notes": ["Relaxed FeTe: space group Cmme, 4 atoms in the primitive cell, 25.14 Å³ per atom, 6.06 g/cm³", "The crystal began in space group P4/nmm with 4 atoms in the primitive cell, and lost some of that symmetry.", "Neighbours: Fe has 4 Te at 2.61 Å and 4 Fe (2 at 2.75 and 2 at 2.94 Å) [FeTe₄ tetrahedron, angles 101 to 116°]. Te has 4 Fe at 2.61 Å.", "The strongest bonds, judged by their lengths, form layers, and the shortest contact between those is Te–Te at 3.99 Å.", "Formation energy: −0.103 eV per atom, from ferromagnetic bcc Fe (space group Im-3m) and trigonal Te (space group P3_121).", "Magnetism: antiferromagnetic, with no net moment. Spins are parallel out to 2.75 Å, and opposed in all of the Fe–Fe pairs at 2.94 Å and in all at 4.03 Å. The moments within atomic spheres, whose radii are about 0.4 of each atom's shortest bond and so grow with it, are Fe ±3.06 μB.", "This is the lowest state found from 23 collinear starts. On one structure from earlier in the search, far from the final one, rougher runs with fewer k-points give the states these energies in meV per Fe, by the share of Fe–Fe pairs that are opposed: this order (half at 2.85 Å, all at 4.03 Å and all at 6.22 Å), −290; half at 2.85 Å, all at 4.03 Å and none at 6.22 Å, −288; half at 2.85 Å, half at 4.03 Å and all at 6.22 Å, −193; all at 2.85 Å, none at 4.03 Å and none at 6.22 Å, −79; parallel, 0. With each relaxed and with the full k-points, this state lies 133 meV per Fe below parallel spins. The list leaves out further states, from −77 up. In the list, the states at −193 and 0 are metals.", "Band gap (r²SCAN+rVV10): 0.46 eV, indirect. The least direct gap is 0.48 eV. That is in the zone of the magnetic cell, which is twice as large as the crystal's primitive cell and folds its bands.", "Band gap in r²SCAN+rVV10, with spin–orbit coupling: 0.47 eV, against 0.46 eV without it.", "Spin moments in μB with the coupling (and without it, on the same k-mesh), given without their signs, and started from the ground state's own along c: Fe 3.06 (3.06). Orbital moments aren't counted.", "In r²SCAN+rVV10 the coupling raises the formation energy by 0.008 eV per atom, to −0.095."]}, "run_times": {"this_calculation": ["r²SCAN+rVV10 single point, 29 runs: from 3 s (4 atoms, 100 k-points, spin-polarised) to 25 s (16 atoms, 128 k-points, spin-polarised, light settings) on 4 vCPUs, summing to 4.8 min.", "r²SCAN+rVV10 single point (8 atoms, 144 k-points, spin-polarised, light settings): 5 s on 16 vCPUs (Intel Xeon Platinum 8488C).", "r²SCAN+rVV10 relaxation, 10 runs: from 9 s (4 atoms, 400 k-points, 2 steps) to 79 s (8 atoms, 200 k-points, spin-polarised, 9 steps) on 4 vCPUs, summing to 5.2 min.", "r²SCAN+rVV10 relaxation, 8 runs (spin-polarised): from 12 s (16 atoms, 120 k-points, 2 steps) to 41 s (16 atoms, 108 k-points, 9 steps) on 16 vCPUs, summing to 3.6 min.", "r²SCAN+rVV10 relaxation, 7 runs (spin-polarised): from 3 s (8 atoms, 200 k-points, 2 steps) to 7 s (8 atoms, 1,200 k-points, 7 steps) on one H100 GPU, summing to 36 s.", "r²SCAN+rVV10 single point, 3 runs (spin-polarised, light settings): from 9 s (4 atoms, 288 k-points) to 51 s (8 atoms, 200 k-points) on 4 vCPUs, summing to 80 s.", "r²SCAN+rVV10 single point with band energies, 3 runs (8 atoms, 200 k-points, spin-polarised): from 15 s (bands at 16 k-points) to 26 s (bands at 11 k-points) on 4 vCPUs, summing to 62 s.", "r²SCAN+rVV10+SOC single point with band energies (8 atoms, 72 k-points, bands at 11 k-points): 4.0 min on 4 vCPUs (Intel Xeon Platinum 8488C).", "Together these used 2.1 vCPU-hours and 36 s of an H100."]}}